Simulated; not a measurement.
{"step": "Al(CH3)3I* → Al(CH3)3* + I*", "covered_by": "C*, 12 in the cell, or 8.6 a nm²", "face": "Al₃Ta(110)", "about": "Part of a network of reactions for the thermal atomic layer deposition of Al3Ta on itself. The slab was cut from the crystal at rev-vdW-DF2's lattice (a = 3.846, c = 8.550 Å), and is 8.1 Å thick, with its lowest 57% of atoms held and Al outermost. In rev-vdW-DF2 it had the lowest surface energy of 23 endings of 9 low-index faces that aren't polar, each in its smallest cell, at chemical potentials midway between those of the film's equilibria with its two neighbouring solids. In rev-vdW-DF2's tests of this slab with Cl, CO and an adatom, a finer k-mesh than the energies' moved an energy of adsorption by up to 0.01 eV (0.7%), a wider cell (where the site was the same) by 0.01 eV (0.6%), and more held layers by 0.04 eV (2.3%), where the percentages are of those energies' mean size.", "method": "Plane-wave PAW DFT in our DFT code. rev-vdW-DF2 made the structures and vibrations, from starts that learned potentials proposed, and r²SCAN+rVV10, optB88-vdW and RPBE are single points on those structures. optB88-vdW is close kin to rev-vdW-DF2, so their agreement shows little. RPBE has no dispersion, so it binds large fragments too weakly, to the slab and to each other. A star marks what is adsorbed. Energies are electronic, with no zero-point energy unless they say so. PET-MAD ran with D3 dispersion. The slab is Al66Ta18, with its lowest 48 atoms held, in a cell of 1.40 nm² by 27.5 Å, with a dipole correction. Its k-mesh is 2×2 shifted for structures and 3×3 for energies, which are extrapolated from a Gaussian smearing of 0.2 eV. Each energy had a search for lower electronic states. rev-vdW-DF2's also tested for a magnet, and the other methods have spin only where it found one. In a bond or a structure the slab's atoms are marked (s) and the layer's (l), and z is from the slab's highest atom under the layer alone. Atoms count as bonded within 1.22 times the sum of their covalent radii plus 0.1 Å, and hollows of different stacking aren't told apart. Wavenumbers are with the slab held still, so by the reduced mass the stretch of a bond to one of its atoms is too low, by up to about half where that atom is much the lighter. The layer is held still too, so the stretch of a heavy atom's bond to one of its light atoms can be several times too low. The layer's copies are spectators, and whatever the equation names is added to them. Every structure has that same count, which stay whole on the slab but are arranged anew, and its energy is taken against the layer alone, as its own search arranged it, which needn't be the lowest way. What is added can squeeze the spectators into the rest of a small cell, which can cost more than on a wide face at this coverage. Only a metal atom that is added, bare or in a complex, may bond to spectators, and not if one of its ligands is their like. Any other bond to one counts as another species, and so as another step. Whether such a layer would form, or last at a process's temperature, isn't tested here. Each reactant and product is at its lowest found, in a cell of its own with the whole layer.", "the_layer_alone_in_rev-vdW-DF2": {"copies_by_their_bonds": {"C to 4 Al and 1 Ta": 6, "C to 3 Al and 1 Ta": 3, "C to 4 Al and 2 Ta": 1, "C to 5 Al and 2 Ta": 1, "C to 5 Al and 1 Ta": 1}, "copies_under_a_slab_atom": 8, "it_rebuilds_the_face": "It moves atoms of the slab by up to about 1.7 Å."}, "search": "The learned potential PET-MAD began 18 scans and 40 guesses with the bonds half made, tried tops in 64 further arrangements of the spectators, and refined the lowest. DFT tried 3 of its lowest paths, and a lower one may exist. Moves between sites, of the spectators too, are taken to be faster than the step.", "known_errors": ["Against 15 barriers of small molecules on Ru, Rh, Ir and NiAl, derived from measurements (three are those of functionals that match molecular beams, one of them RPBE), the mean absolute error was 0.41 eV (46% of the mean size) in rev-vdW-DF2, 0.50 (55%) in r²SCAN+rVV10, 0.35 (39%) in optB88-vdW and 0.16 (18%) in RPBE. On average rev-vdW-DF2 put the 7 from the gas 0.56 eV (77%) too low, the 5 splittings on the surface 0.29 eV (31%) too low and the 3 recombinations 0.28 eV (22%) too high. In rev-vdW-DF2, 29 differences between them of over 0.2 eV (0.87 on average) were 58% off, and 86% had the right sign. So rev-vdW-DF2 missed our pass mark (0.2 eV and 25%, with differences under 50% off and 85% right in sign). RPBE met it. Trends between faces are barely tested. No measured case had a halogen, a precursor or a large ligand, or was on Mo or a silicide.", "In all 26 whole reactions that were checked against tabulated enthalpies (of metal halides, carbonyls and RuO₄), all four methods put the way from the gaseous precursor to the film too far uphill, by a mean 1.6 to 1.9 eV a molecule (47% to 57% of the mean size). Their spread doesn't show this error, and how it's shared among the steps is unknown.", "That check is of clean faces. Among spectators only two values were checked, water's binding among O on Ru and CO's barrier to burning among O on Rh (with 0.44 of a layer, against the measured 0.5), and the mean absolute error was 0.18 eV (20% of the mean size) in rev-vdW-DF2, 0.33 (37%) in r²SCAN+rVV10, 0.18 (21%) in optB88-vdW and 0.27 (30%) in RPBE. These are too few for a pass.", "A lower arrangement may exist. A fragment that is no step's reactant has seldom had such a start.", "Of 161 random states and tops on covered faces, a search twice as long from another seed found one lower by over 0.1 eV for 29 (18%), by 1.12 eV at most, and only a higher one for 25. It found one for 1 of the 2 that had none.", "In 14 random cases with no spin in the narrower cells, VASP's r²SCAN+rVV10 gave the saddles' heights over their two ends within 0.008 eV of this program's on average (1.0% of their mean size), and 0.04 eV at worst."], "outcome": "The top is a saddle that was converged on DFT's forces, with a negative curvature along its mode. DFT relaxations from its two sides gave the structures before and after it. Those could stop at 0.05 eV/Å, so either may be a shelf and no true minimum. The saddle's mode hardly changes the reacting Al–I distance, so it's mainly another motion, such as a turn, a slide or an approach to the slab.", "top_above_the_reactants_eV": {"covered": {"rev-vdW-DF2": 0.17, "r²SCAN+rVV10": 0.13, "optB88-vdW": 0.21, "RPBE": 0.14, "range": "0.08 eV, 49% of their mean size (0.08 eV without RPBE)"}}, "top_above_the_products_eV": {"covered": {"rev-vdW-DF2": 1.5, "r²SCAN+rVV10": 1.56, "optB88-vdW": 1.52, "RPBE": 1.32, "range": "0.24 eV, 16% of their mean size (0.06 eV without RPBE)"}}, "reaction_energy_eV": {"covered": {"r²SCAN+rVV10": -1.43, "optB88-vdW": -1.3, "RPBE": -1.18, "signs": "agree"}}, "rates": {"about": "By transition-state theory, at kT/h over the highest in free energy of the top and the two sides, with no tunnelling, diffusion or count of equivalent paths. Where two fragments meet, a constant is per site, and is to be multiplied by both coverages. The adsorbate's atoms vibrate harmonically on a rigid slab, with imaginary modes and those under 50 cm⁻¹ raised to that, which understates the entropy of what is loosely bound. They leave out the layer's own vibrations and the entropy of its arrangements.", "°C": [200, 300, 400], "forward": {"rev-vdW-DF2_zero_point_change_to_the_top_eV": -0.02, "rev-vdW-DF2_prefactor_over_the_top_at_300_°C_per_s": "2.6e+12", "log10_rate_constant_per_s": {"rev-vdW-DF2": [10.9, 11.1, 11.4], "r²SCAN+rVV10": [11.2, 11.4, 11.6], "optB88-vdW": [10.4, 10.7, 11.0], "RPBE": [11.1, 11.4, 11.6], "range": [0.8, 0.7, 0.6], "range_without_RPBE": [0.8, 0.7, 0.6]}}, "backward": {"rev-vdW-DF2_zero_point_change_to_the_top_eV": -0.03, "rev-vdW-DF2_prefactor_over_the_top_at_300_°C_per_s": "3.0e+13", "log10_rate_constant_per_s": {"rev-vdW-DF2": [-2.3, 0.5, 2.5], "r²SCAN+rVV10": [-2.9, 0.0, 2.0], "optB88-vdW": [-2.4, 0.4, 2.4], "RPBE": [-0.4, 2.1, 3.8], "range": [2.5, 2.1, 1.8], "range_without_RPBE": [0.6, 0.5, 0.5]}}}, "in_rev-vdW-DF2": {"apart": {"Al(CH3)3I*": "C to 1 Al; I to 2 Al", "Al(CH3)3*": "Al to 2 Al; C to 1 Al; Al to a spectator's C", "I*": "I to 2 Al"}, "along_the_path": {"before": {"eV_against_the_top_on_the_structures_mesh": -0.09, "parting_Al1–I14_Å": 3.11, "bonded": "C to 1 Al; I to 2 Al"}, "top": {"eV_against_the_top_on_the_structures_mesh": 0.0, "parting_Al1–I14_Å": 3.1, "bonded": "C to 1 Al; I to 2 Al"}, "after": {"eV_against_the_top_on_the_structures_mesh": -1.06, "parting_Al1–I14_Å": 3.96, "bonded": "Al to 2 Al; C to 1 Al (×2); I to 2 Al; Al to a spectator's C"}}, "at_the_top": {"bonds_to_the_slab_Å": {"C6–Al(s)": [2.38], "I14–Al(s)": [2.75, 2.77]}, "own_bonds_Å": {"Al1–C2": 1.97, "Al1–C6": 2.02, "Al1–C10": 1.97, "Al1–I14": 3.1}, "bader_charge_e": "not given, as its basins were doubtful", "work_function_eV": {"the_layer_alone": 4.14, "with_it": 3.79}, "wavenumbers_cm-1": "54i 32 50 59 62 85 90 107 127 143 150 161 166 188 290 452 494 565 582 597 635 695 703 715 1152 1175 1189 1391 1398 1399 1402 1409 1439 2819 2889 2890 2917 2931 2960 2985 2992 3008", "to_the_nearest_spectators_Å": ["H7–C(l) 2.77", "H13–C(l) 2.78", "H11–C(l) 3.46"]}}, "notes": ["The clean face's top is no saddle."], "doubts": ["Some of these results are doubtful; see the notes after them."], "notes_on_the_results": {"doubts": ["Al(CH3)3I*, with the layer, moves an atom of the slab by about 1.64 Å, so it doesn't simply lie on the face as that was cut.", "Al(CH3)3*, with the layer, moves an atom of the slab by about 2.13 Å, so it doesn't simply lie on the face as that was cut.", "In rev-vdW-DF2 2 of 4 starts of Al(CH3)3* didn't stay as they were. The lowest of those became Al(CH3)* + 2 CH3*, 0.90 eV below the given state, which may be short-lived.", "On PET-MAD 44 of 112 starts of Al(CH3)3* broke up, so it may split where it reaches the slab, as most of those starts put it in a ready hole in the layer. Its state is only the lowest that stayed whole.", "I*, with the layer, moves an atom of the slab by about 2.2 Å, so it doesn't simply lie on the face as that was cut.", "The top, with the layer, moves an atom of the slab by about 1.65 Å, so it doesn't simply lie on the face as that was cut.", "The top is taken against the reactant's rearranged layer too."]}, "run_times": ["a search for a fragment's layers with the learned potential PET-MAD (102 atoms): 2,537 s on 16 vCPUs (AMD EPYC).", "anneals by molecular dynamics, and relaxations with a learned potential, and not DFT (96 atoms): 113 s on one shared H100.", "relaxations with a learned potential, and not DFT (96 atoms): 2 s on one shared H100.", "rev-vdW-DF2 relaxation of a slab in our DFT code, 5 runs (96 atoms): 108 to 220 s each on 16 vCPUs (AMD EPYC, Intel Xeon).", "rev-vdW-DF2 single point on a slab in our DFT code, with a search for lower electronic states, 6 runs (96 to 110 atoms): 31 to 441 s each on 16 vCPUs (AMD EPYC, Intel Xeon).", "a search for a fragment's poses with the learned potential PET-MAD (98 atoms): 674 s on 16 vCPUs (AMD EPYC).", "a search for a step's saddles with the learned potential PET-MAD, 2 runs (98 to 110 atoms): 1,066 to 2,943 s each on 16 vCPUs (AMD EPYC, Intel Xeon).", "a search for a fragment's poses among spectators with the learned potential PET-MAD (110 atoms): 1,077 s on 16 vCPUs (Intel Xeon).", "rev-vdW-DF2 search for a saddle and its ends in our DFT code, with the learned potential PET-MAD choosing the steps (110 atoms): 1,519 s on 16 vCPUs (AMD EPYC).", "r²SCAN+rVV10 single point on a slab in our DFT code, with a search for lower electronic states, 3 runs (96 to 110 atoms): 167 to 592 s each on 16 vCPUs (AMD EPYC, Intel Xeon).", "optB88-vdW single point on a slab in our DFT code, with a search for lower electronic states, 3 runs (96 to 110 atoms): 94 to 126 s each on 16 vCPUs (Intel Xeon).", "RPBE single point on a slab in our DFT code, with a search for lower electronic states, 3 runs (96 to 110 atoms): 41 to 61 s each on 16 vCPUs (AMD EPYC).", "rev-vdW-DF2 force constants of an adsorbate by finite differences in our DFT code, 3 runs (110 atoms): 721 to 1,132 s each on 16 vCPUs (AMD EPYC, Intel Xeon)."]}